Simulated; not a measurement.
{"material": "amorphous La₀.₆Zr₀.₄O₁.₄₆N₀.₁₆ on GaN", "family": "amorphous insulators on GaN and silicon carbide", "design": {"channel": "GaN", "host": "La", "guest": "Zr", "share": 0.4, "nitrogen": 0.1}, "what": "one periodic stack of amorphous La₀.₆Zr₀.₄O₁.₄₆N₀.₁₆ and GaN(0001), with two interfaces", "formula": "Ga120La23Zr15H18N127O63", "method": "Quenched from the melt with the learned potential PET-MAD, and partly relaxed in r²SCAN with the channel's inner planes held. The barriers use this stack's line-up, HSE06 edges for the channel, and dielectric-dependent PBE0 edges for the vibrating glass. The channel is two mirrored halves, whose backs are capped with hydrogen and face each other across a gap.", "check_against_measurements": {"summary": "Barriers for holes were compared with 18 photoemission values from three groups, mostly of simple oxides on GaN. A change of insulator within one group's values was 0.63 eV off, against 1.03 eV for predicting no change, but among the metal oxides alone it was hardly better than predicting no change. Barriers for electrons failed the same check (1.6 eV off, no better than no change), and oxynitrides, the interface's own dipole and the other properties are unchecked.", "properties": {"barrier for holes": {"bar": "missed, with an error in a change of 0.63 eV, where 0.5 was allowed and predicting no change gives 1.03", "least_change_taken_as_resolved": "0.65 eV"}}, "failed": {"barrier for electrons": "an error in a change of 1.63 eV, against a bar of 0.50 and 1.60 for predicting no change"}}, "known_limit": "Against 12 measured cases on GaN and SiC, ten of this method's conduction edges were within about 0.8 eV, as often high as low. MgO's was about 3 eV too low, and that of an oxide of Al and Ti 1.5 eV too high. So a change in the barrier for electrons between insulators was no better than predicting none.", "caveats": ["By our own rule, a cell is partly crystallised if its cations' strongest Bragg peak is over half a perfect crystal's. Glassy ones have 0.15 to 0.4 of it, and some lie between.", "The hybrid's gaps of these glasses can miss those of real films by about 2 eV either way. Silica's is 9.9 eV against a measured 8.9 (Afanas'ev and Stesmans, 2000), and MgO's barriers on GaN are 2.3 eV for holes and 0.1 for electrons, against a measured 1.2 and 2.8 (Supardan and colleagues, 2019)."], "against_photoemission": "This very pair wasn't compared. In the check's La₂O₃ on GaN, the barrier for holes is 0.97 eV below one group's measured value. Nitrogen moves the valence edge, and this design may miss by another amount.", "quench_ps": 13.8, "partly_crystallised": false, "strongest_bragg_peak_of_the_cations": 0.373, "barriers_ev": {"electrons": 1.624, "holes": -0.161}, "r2scan_gap_at_one_k_point_ev": 1.022, "largest_force_left_ev_angstrom": 0.165, "structure_from_learned_potential": {"lattice_angstrom": [[9.567, 5.524, 0.0], [-9.567, 5.524, 0.0], [0.0, 0.0, 47.37]], "sites_fractional": [["Ga", 0.0025, 0.5056, 0.5925], ["Ga", 0.1724, 0.8366, 0.5965], ["Ga", 0.0029, 0.9999, 0.5855], ["Ga", 0.1637, 0.3339, 0.5943], ["Ga", 0.3336, 0.6672, 0.5919], ["Ga", 0.333, 0.1678, 0.5959], ["Ga", 0.4996, 0.4994, 0.5848], ["Ga", 0.6639, 0.8335, 0.5919], ["Ga", 0.4991, 0.0018, 0.5942], ["Ga", 0.6709, 0.3364, 0.5938], ["Ga", 0.8365, 0.6666, 0.5919], ["Ga", 0.8341, 0.1706, 0.5847], ["N", 0.169, 0.6712, 0.579], ["N", 0.3344, 0.0044, 0.5801], ["N", 0.1679, 0.1699, 0.5796], ["N", 0.3306, 0.4968, 0.5784], ["N", 0.5002, 0.8357, 0.5789], ["N", 0.5013, 0.3321, 0.5795], ["N", 0.6681, 0.6683, 0.5784], ["N", 0.8345, 0.0013, 0.5788], ["N", 0.6659, 0.1678, 0.5787], ["N", 0.8341, 0.5004, 0.5785], ["N", 0.004, 0.8342, 0.5789], ["N", 0.0014, 0.3369, 0.5782], ["Ga", 0.167, 0.6682, 0.5379], ["Ga", 0.3327, 0.9999, 0.5387], ["Ga", 0.1696, 0.1693, 0.5373], ["Ga", 0.3315, 0.5, 0.5367], ["Ga", 0.4992, 0.834, 0.5377], ["Ga", 0.5, 0.3307, 0.5372], ["Ga", 0.6685, 0.668, 0.5365], ["Ga", 0.8325, 0.9989, 0.5358], ["Ga", 0.6639, 0.1664, 0.5369], ["Ga", 0.8334, 0.4994, 0.5375], ["Ga", 0.0017, 0.8316, 0.537], ["Ga", 0.0022, 0.3361, 0.5366], ["N", 0.0, 0.5, 0.524], ["N", 0.1667, 0.8333, 0.524], ["N", 0.0, 0.0, 0.524], ["N", 0.1667, 0.3333, 0.524], ["N", 0.3333, 0.6667, 0.524], ["N", 0.3333, 0.1667, 0.524], ["N", 0.5, 0.5, 0.524], ["N", 0.6667, 0.8333, 0.524], ["N", 0.5, 0.0, 0.524], ["N", 0.6667, 0.3333, 0.524], ["N", 0.8333, 0.6667, 0.524], ["N", 0.8333, 0.1667, 0.524], ["Ga", 0.0, 0.5, 0.4826], ["Ga", 0.1667, 0.8333, 0.4826], ["Ga", 0.0, 0.0, 0.4826], ["Ga", 0.1667, 0.3333, 0.4826], ["Ga", 0.3333, 0.6667, 0.4826], ["Ga", 0.3333, 0.1667, 0.4826], ["Ga", 0.5, 0.5, 0.4826], ["Ga", 0.6667, 0.8333, 0.4826], ["Ga", 0.5, 0.0, 0.4826], ["Ga", 0.6667, 0.3333, 0.4826], ["Ga", 0.8333, 0.6667, 0.4826], ["Ga", 0.8333, 0.1667, 0.4826], ["N", 0.1667, 0.6667, 0.4691], ["N", 0.3333, 1.0, 0.4691], ["N", 0.1667, 0.1667, 0.4691], ["N", 0.3333, 0.5, 0.4691], ["N", 0.5, 0.8333, 0.4691], ["N", 0.5, 0.3333, 0.4691], ["N", 0.6667, 0.6667, 0.4691], ["N", 0.8333, 1.0, 0.4691], ["N", 0.6667, 0.1667, 0.4691], ["N", 0.8333, 0.5, 0.4691], ["N", 0.0, 0.8333, 0.4691], ["N", 1.0, 0.3333, 0.4691], ["Ga", 0.1667, 0.6667, 0.4278], ["Ga", 0.3333, 1.0, 0.4278], ["Ga", 0.1667, 0.1667, 0.4278], ["Ga", 0.3333, 0.5, 0.4278], ["Ga", 0.5, 0.8333, 0.4278], ["Ga", 0.5, 0.3333, 0.4278], ["Ga", 0.6667, 0.6667, 0.4278], ["Ga", 0.8333, 1.0, 0.4278], ["Ga", 0.6667, 0.1667, 0.4278], ["Ga", 0.8333, 0.5, 0.4278], ["Ga", 0.0, 0.8333, 0.4278], ["Ga", 1.0, 0.3333, 0.4278], ["N", 0.0, 0.5, 0.4143], ["N", 0.1667, 0.8333, 0.4143], ["N", 0.0, 0.0, 0.4143], ["N", 0.1667, 0.3333, 0.4143], ["N", 0.3333, 0.6667, 0.4143], ["N", 0.3333, 0.1667, 0.4143], ["N", 0.5, 0.5, 0.4143], ["N", 0.6667, 0.8333, 0.4143], ["N", 0.5, 0.0, 0.4143], ["N", 0.6667, 0.3333, 0.4143], ["N", 0.8333, 0.6667, 0.4143], ["N", 0.8333, 0.1667, 0.4143], ["Ga", 0.0, 0.5, 0.373], ["Ga", 0.1667, 0.8333, 0.373], ["Ga", 0.0, 0.0, 0.373], ["Ga", 0.1667, 0.3333, 0.373], ["Ga", 0.3333, 0.6667, 0.373], ["Ga", 0.3333, 0.1667, 0.373], ["Ga", 0.5, 0.5, 0.373], ["Ga", 0.6667, 0.8333, 0.373], ["Ga", 0.5, 0.0, 0.373], ["Ga", 0.6667, 0.3333, 0.373], ["Ga", 0.8333, 0.6667, 0.373], ["Ga", 0.8333, 0.1667, 0.373], ["N", 0.1667, 0.6667, 0.3595], ["N", 0.3333, 1.0, 0.3595], ["N", 0.1667, 0.1667, 0.3595], ["N", 0.3333, 0.5, 0.3595], ["N", 0.5, 0.8333, 0.3595], ["N", 0.5, 0.3333, 0.3595], ["N", 0.6667, 0.6667, 0.3595], ["N", 0.8333, 1.0, 0.3595], ["N", 0.6667, 0.1667, 0.3595], ["N", 0.8333, 0.5, 0.3595], ["N", 0.0, 0.8333, 0.3595], ["N", 1.0, 0.3333, 0.3595], ["H", 0.3333, 1.0, 0.3379], ["H", 0.1667, 0.1667, 0.3379], ["H", 0.3333, 0.5, 0.3379], ["H", 0.5, 0.8333, 0.3379], ["H", 0.6667, 0.6667, 0.3379], ["H", 0.6667, 0.1667, 0.3379], ["H", 0.8333, 0.5, 0.3379], ["H", 0.0, 0.8333, 0.3379], ["H", 1.0, 0.3333, 0.3379], ["Ga", 0.0006, 0.4991, 0.9981], ["Ga", 0.1666, 0.8314, 0.0004], ["Ga", 0.9991, 0.9959, 0.0024], ["Ga", 0.1617, 0.3318, 0.0001], ["Ga", 0.3494, 0.6661, 0.0002], ["Ga", 0.3335, 0.1688, 0.9986], ["Ga", 0.4982, 0.5178, 0.9998], ["Ga", 0.6444, 0.8127, 0.0012], ["Ga", 0.4958, 0.9995, 0.001], ["Ga", 0.6676, 0.3308, 0.999], ["Ga", 0.8278, 0.6624, 0.0025], ["Ga", 0.829, 0.1587, 0.9991], ["N", 0.1733, 0.6647, 0.0114], ["N", 0.3298, 0.0013, 0.0136], ["N", 0.1652, 0.1666, 0.0136], ["N", 0.3243, 0.4921, 0.0151], ["N", 0.4969, 0.8383, 0.0159], ["N", 0.5015, 0.3421, 0.0106], ["N", 0.668, 0.6647, 0.0164], ["N", 0.8233, 0.9878, 0.0121], ["N", 0.6654, 0.1645, 0.0134], ["N", 0.834, 0.497, 0.0131], ["N", 0.9993, 0.8286, 0.0141], ["N", 0.9937, 0.3292, 0.0123], ["Ga", 0.1679, 0.6661, 0.0539], ["Ga", 0.333, 0.0003, 0.0548], ["Ga", 0.1676, 0.1676, 0.0548], ["Ga", 0.3322, 0.4988, 0.0556], ["Ga", 0.4996, 0.8342, 0.0561], ["Ga", 0.5006, 0.3352, 0.0536], ["Ga", 0.6668, 0.6663, 0.0564], ["Ga", 0.8312, 0.9981, 0.0544], ["Ga", 0.6667, 0.1664, 0.0547], ["Ga", 0.8335, 0.4989, 0.0546], ["Ga", 0.0002, 0.8326, 0.0554], ["Ga", 0.9993, 0.3331, 0.0542], ["N", 0.0, 0.5, 0.0683], ["N", 0.1667, 0.8333, 0.0683], ["N", 0.0, 0.0, 0.0683], ["N", 0.1667, 0.3333, 0.0683], ["N", 0.3333, 0.6667, 0.0683], ["N", 0.3333, 0.1667, 0.0683], ["N", 0.5, 0.5, 0.0683], ["N", 0.6667, 0.8333, 0.0683], ["N", 0.5, 0.0, 0.0683], ["N", 0.6667, 0.3333, 0.0683], ["N", 0.8333, 0.6667, 0.0683], ["N", 0.8333, 0.1667, 0.0683], ["Ga", 0.0, 0.5, 0.1097], ["Ga", 0.1667, 0.8333, 0.1097], ["Ga", 0.0, 0.0, 0.1097], ["Ga", 0.1667, 0.3333, 0.1097], ["Ga", 0.3333, 0.6667, 0.1097], ["Ga", 0.3333, 0.1667, 0.1097], ["Ga", 0.5, 0.5, 0.1097], ["Ga", 0.6667, 0.8333, 0.1097], ["Ga", 0.5, 0.0, 0.1097], ["Ga", 0.6667, 0.3333, 0.1097], ["Ga", 0.8333, 0.6667, 0.1097], ["Ga", 0.8333, 0.1667, 0.1097], ["N", 0.1667, 0.6667, 0.1232], ["N", 0.3333, 1.0, 0.1232], ["N", 0.1667, 0.1667, 0.1232], ["N", 0.3333, 0.5, 0.1232], ["N", 0.5, 0.8333, 0.1232], ["N", 0.5, 0.3333, 0.1232], ["N", 0.6667, 0.6667, 0.1232], ["N", 0.8333, 1.0, 0.1232], ["N", 0.6667, 0.1667, 0.1232], ["N", 0.8333, 0.5, 0.1232], ["N", 0.0, 0.8333, 0.1232], ["N", 1.0, 0.3333, 0.1232], ["Ga", 0.1667, 0.6667, 0.1645], ["Ga", 0.3333, 1.0, 0.1645], ["Ga", 0.1667, 0.1667, 0.1645], ["Ga", 0.3333, 0.5, 0.1645], ["Ga", 0.5, 0.8333, 0.1645], ["Ga", 0.5, 0.3333, 0.1645], ["Ga", 0.6667, 0.6667, 0.1645], ["Ga", 0.8333, 1.0, 0.1645], ["Ga", 0.6667, 0.1667, 0.1645], ["Ga", 0.8333, 0.5, 0.1645], ["Ga", 0.0, 0.8333, 0.1645], ["Ga", 1.0, 0.3333, 0.1645], ["N", 0.0, 0.5, 0.178], ["N", 0.1667, 0.8333, 0.178], ["N", 0.0, 0.0, 0.178], ["N", 0.1667, 0.3333, 0.178], ["N", 0.3333, 0.6667, 0.178], ["N", 0.3333, 0.1667, 0.178], ["N", 0.5, 0.5, 0.178], ["N", 0.6667, 0.8333, 0.178], ["N", 0.5, 0.0, 0.178], ["N", 0.6667, 0.3333, 0.178], ["N", 0.8333, 0.6667, 0.178], ["N", 0.8333, 0.1667, 0.178], ["Ga", 0.0, 0.5, 0.2193], ["Ga", 0.1667, 0.8333, 0.2193], ["Ga", 0.0, 0.0, 0.2193], ["Ga", 0.1667, 0.3333, 0.2193], ["Ga", 0.3333, 0.6667, 0.2193], ["Ga", 0.3333, 0.1667, 0.2193], ["Ga", 0.5, 0.5, 0.2193], ["Ga", 0.6667, 0.8333, 0.2193], ["Ga", 0.5, 0.0, 0.2193], ["Ga", 0.6667, 0.3333, 0.2193], ["Ga", 0.8333, 0.6667, 0.2193], ["Ga", 0.8333, 0.1667, 0.2193], ["N", 0.1667, 0.6667, 0.2328], ["N", 0.3333, 1.0, 0.2328], ["N", 0.1667, 0.1667, 0.2328], ["N", 0.3333, 0.5, 0.2328], ["N", 0.5, 0.8333, 0.2328], ["N", 0.5, 0.3333, 0.2328], ["N", 0.6667, 0.6667, 0.2328], ["N", 0.8333, 1.0, 0.2328], ["N", 0.6667, 0.1667, 0.2328], ["N", 0.8333, 0.5, 0.2328], ["N", 0.0, 0.8333, 0.2328], ["N", 1.0, 0.3333, 0.2328], ["H", 0.3333, 1.0, 0.2544], ["H", 0.1667, 0.1667, 0.2544], ["H", 0.3333, 0.5, 0.2544], ["H", 0.5, 0.8333, 0.2544], ["H", 0.6667, 0.6667, 0.2544], ["H", 0.6667, 0.1667, 0.2544], ["H", 0.8333, 0.5, 0.2544], ["H", 0.0, 0.8333, 0.2544], ["H", 1.0, 0.3333, 0.2544], ["O", 0.4822, 0.9854, 0.9617], ["Zr", 0.1707, 0.5196, 0.6559], ["O", 0.8217, 0.1348, 0.9597], ["O", 0.1375, 0.2743, 0.8544], ["O", 0.3035, 0.297, 0.9081], ["O", 0.5067, 0.0288, 0.8285], ["O", 0.3083, 0.8301, 0.9095], ["Zr", 0.708, 0.3187, 0.7424], ["La", 0.416, 0.697, 0.9244], ["O", 0.6785, 0.3339, 0.6323], ["Zr", 0.9743, 0.7066, 0.7546], ["Zr", 0.0246, 0.4825, 0.7875], ["La", 0.5131, 0.9531, 0.873], ["O", 0.0105, 0.1156, 0.9088], ["O", 0.4814, 0.9955, 0.6929], ["N", 0.8452, 0.4866, 0.7688], ["O", 0.1694, 0.4292, 0.7712], ["O", 0.0103, 0.5094, 0.6308], ["O", 0.334, 0.526, 0.8259], ["O", 0.3376, 0.6465, 0.63], ["O", 0.5563, 0.6627, 0.8948], ["La", 0.9654, 0.1724, 0.7651], ["O", 0.1433, 0.1277, 0.7798], ["Zr", 0.4556, 0.1839, 0.8254], ["N", 0.4996, 0.6677, 0.9726], ["O", 0.7591, 0.9481, 0.7564], ["O", 0.3876, 0.3837, 0.7453], ["Zr", 0.1672, 0.1778, 0.9414], ["La", 0.5747, 0.9764, 0.736], ["O", 0.9517, 0.7876, 0.7914], ["La", 0.159, 0.1924, 0.6686], ["N", 0.971, 0.9268, 0.6713], ["Zr", 0.783, 0.78, 0.6564], ["O", 0.6651, 0.2992, 0.9602], ["N", 0.0946, 0.6007, 0.8212], ["O", 0.133, 0.6626, 0.76], ["O", 0.6791, 0.3316, 0.8404], ["La", 0.0239, 0.3907, 0.9192], ["Zr", 0.0615, 0.9798, 0.8088], ["La", 0.3015, 0.8206, 0.8038], ["La", 0.4464, 0.4616, 0.8616], ["O", 0.1385, 0.3327, 0.632], ["O", 0.6769, 0.8383, 0.6301], ["O", 0.653, 0.3689, 0.7063], ["O", 0.0033, 0.4609, 0.6881], ["O", 0.162, 0.3382, 0.9601], ["O", 0.4975, 0.1288, 0.9136], ["O", 0.8099, 0.6809, 0.732], ["Zr", 0.6634, 0.1332, 0.9367], ["O", 0.9025, 0.0209, 0.8099], ["O", 0.0773, 0.152, 0.7221], ["La", 0.6563, 0.8341, 0.7992], ["O", 0.1486, 0.8248, 0.9604], ["O", 0.6427, 0.6528, 0.8347], ["O", 0.526, 0.1579, 0.7552], ["La", 0.8198, 0.9145, 0.9365], ["Zr", 0.17, 0.1408, 0.8779], ["La", 0.7287, 0.5303, 0.8095], ["Zr", 0.3213, 0.9854, 0.9354], ["O", 0.8463, 0.6746, 0.6299], ["O", 0.3302, 0.1896, 0.6338], ["O", 0.299, 0.1174, 0.692], ["O", 0.0504, 0.9588, 0.8535], ["Zr", 0.3829, 0.4549, 0.785], ["O", 0.9739, 0.5791, 0.9053], ["O", 0.9783, 0.4047, 0.8658], ["La", 0.4898, 0.8306, 0.662], ["O", 0.805, 0.6591, 0.9632], ["O", 0.3637, 0.1981, 0.8598], ["O", 0.6649, 0.8078, 0.6929], ["N", 0.3292, 0.1622, 0.9586], ["O", 0.2454, 0.4263, 0.6846], ["La", 0.528, 0.3552, 0.9316], ["O", 0.4752, 0.8412, 0.7762], ["O", 0.6922, 0.5899, 0.6749], ["N", 0.4741, 0.3628, 0.8077], ["La", 0.7715, 0.7798, 0.8708], ["O", 0.1906, 0.0042, 0.9072], ["Zr", 0.1871, 0.5341, 0.8511], ["O", 0.7829, 0.2723, 0.9051], ["La", 0.8918, 0.1789, 0.844], ["O", 0.3091, 0.7585, 0.8541], ["O", 0.185, 0.8481, 0.6344], ["La", 0.8967, 0.9218, 0.718], ["O", 0.2366, 0.5305, 0.894], ["La", 0.1054, 0.7851, 0.8758], ["Zr", 0.9663, 0.6783, 0.9413], ["O", 0.9974, 0.5184, 0.959], ["O", 0.915, 0.7889, 0.912], ["La", 0.2875, 0.1427, 0.7407], ["O", 0.0978, 0.8803, 0.7311], ["O", 0.7896, 0.2016, 0.7357], ["O", 0.874, 0.6281, 0.8553], ["O", 0.5141, 0.0136, 0.6323], ["La", 0.1831, 0.8654, 0.6804], ["La", 0.4988, 0.1754, 0.6633], ["La", 0.8366, 0.4943, 0.6631], ["O", 0.2654, 0.0121, 0.8105], ["La", 0.5855, 0.559, 0.7161], ["O", 0.5643, 0.619, 0.7755], ["La", 0.1782, 0.5224, 0.721], ["Zr", 0.8015, 0.4378, 0.8745], ["N", 0.2642, 0.6937, 0.6853], ["O", 0.6391, 0.4512, 0.8907], ["O", 0.9103, 0.2813, 0.8018], ["O", 0.6333, 0.9469, 0.9178], ["O", 0.7046, 0.9443, 0.8543], ["O", 0.0109, 0.008, 0.9633]]}, "structure_after_r2scan": {"lattice_angstrom": [[9.567, 5.524, 0.0], [-9.567, 5.524, 0.0], [0.0, 0.0, 47.37]], "sites_fractional": [["Ga", 0.0025, 0.5029, 0.5935], ["Ga", 0.1742, 0.8338, 0.5978], ["Ga", 0.0036, 0.999, 0.5872], ["Ga", 0.1655, 0.333, 0.5944], ["Ga", 0.3334, 0.6648, 0.5926], ["Ga", 0.3349, 0.167, 0.5957], ["Ga", 0.5004, 0.4986, 0.5859], ["Ga", 0.6653, 0.833, 0.5915], ["Ga", 0.5006, 0.0014, 0.5942], ["Ga", 0.6723, 0.3359, 0.5943], ["Ga", 0.8373, 0.6658, 0.5923], ["Ga", 0.8351, 0.1702, 0.5857], ["N", 0.1689, 0.6685, 0.5793], ["N", 0.3344, 0.002, 0.5802], ["N", 0.1687, 0.1682, 0.5794], ["N", 0.3322, 0.4962, 0.5782], ["N", 0.5002, 0.8339, 0.5789], ["N", 0.503, 0.3322, 0.5793], ["N", 0.6687, 0.6673, 0.5783], ["N", 0.8359, 0.0013, 0.5784], ["N", 0.6674, 0.1677, 0.5785], ["N", 0.8357, 0.5001, 0.5786], ["N", 0.0059, 0.8338, 0.5795], ["N", 0.0022, 0.3358, 0.5782], ["Ga", 0.1668, 0.668, 0.5385], ["Ga", 0.3325, 0.9994, 0.5392], ["Ga", 0.169, 0.1686, 0.5378], ["Ga", 0.3318, 0.4999, 0.5371], ["Ga", 0.4989, 0.8337, 0.538], ["Ga", 0.5003, 0.331, 0.5377], ["Ga", 0.6682, 0.6675, 0.5369], ["Ga", 0.8332, 0.9994, 0.5363], ["Ga", 0.6644, 0.1665, 0.5373], ["Ga", 0.8338, 0.4994, 0.538], ["Ga", 0.0022, 0.832, 0.5378], ["Ga", 0.002, 0.336, 0.5371], ["N", 0.0, 0.5, 0.524], ["N", 0.1667, 0.8333, 0.524], ["N", 0.0, 0.0, 0.524], ["N", 0.1667, 0.3333, 0.524], ["N", 0.3333, 0.6667, 0.524], ["N", 0.3333, 0.1667, 0.524], ["N", 0.5, 0.5, 0.524], ["N", 0.6667, 0.8333, 0.524], ["N", 0.5, 0.0, 0.524], ["N", 0.6667, 0.3333, 0.524], ["N", 0.8333, 0.6667, 0.524], ["N", 0.8333, 0.1667, 0.524], ["Ga", 0.0, 0.5, 0.4826], ["Ga", 0.1667, 0.8333, 0.4826], ["Ga", 0.0, 0.0, 0.4826], ["Ga", 0.1667, 0.3333, 0.4826], ["Ga", 0.3333, 0.6667, 0.4826], ["Ga", 0.3333, 0.1667, 0.4826], ["Ga", 0.5, 0.5, 0.4826], ["Ga", 0.6667, 0.8333, 0.4826], ["Ga", 0.5, 0.0, 0.4826], ["Ga", 0.6667, 0.3333, 0.4826], ["Ga", 0.8333, 0.6667, 0.4826], ["Ga", 0.8333, 0.1667, 0.4826], ["N", 0.1667, 0.6667, 0.4691], ["N", 0.3333, 1.0, 0.4691], ["N", 0.1667, 0.1667, 0.4691], ["N", 0.3333, 0.5, 0.4691], ["N", 0.5, 0.8333, 0.4691], ["N", 0.5, 0.3333, 0.4691], ["N", 0.6667, 0.6667, 0.4691], ["N", 0.8333, 1.0, 0.4691], ["N", 0.6667, 0.1667, 0.4691], ["N", 0.8333, 0.5, 0.4691], ["N", 0.0, 0.8333, 0.4691], ["N", 1.0, 0.3333, 0.4691], ["Ga", 0.1667, 0.6667, 0.4278], ["Ga", 0.3333, 1.0, 0.4278], ["Ga", 0.1667, 0.1667, 0.4278], ["Ga", 0.3333, 0.5, 0.4278], ["Ga", 0.5, 0.8333, 0.4278], ["Ga", 0.5, 0.3333, 0.4278], ["Ga", 0.6667, 0.6667, 0.4278], ["Ga", 0.8333, 1.0, 0.4278], ["Ga", 0.6667, 0.1667, 0.4278], ["Ga", 0.8333, 0.5, 0.4278], ["Ga", 0.0, 0.8333, 0.4278], ["Ga", 1.0, 0.3333, 0.4278], ["N", 0.0, 0.5, 0.4143], ["N", 0.1667, 0.8333, 0.4143], ["N", 0.0, 0.0, 0.4143], ["N", 0.1667, 0.3333, 0.4143], ["N", 0.3333, 0.6667, 0.4143], ["N", 0.3333, 0.1667, 0.4143], ["N", 0.5, 0.5, 0.4143], ["N", 0.6667, 0.8333, 0.4143], ["N", 0.5, 0.0, 0.4143], ["N", 0.6667, 0.3333, 0.4143], ["N", 0.8333, 0.6667, 0.4143], ["N", 0.8333, 0.1667, 0.4143], ["Ga", 0.0, 0.5, 0.373], ["Ga", 0.1667, 0.8333, 0.373], ["Ga", 0.0, 0.0, 0.373], ["Ga", 0.1667, 0.3333, 0.373], ["Ga", 0.3333, 0.6667, 0.373], ["Ga", 0.3333, 0.1667, 0.373], ["Ga", 0.5, 0.5, 0.373], ["Ga", 0.6667, 0.8333, 0.373], ["Ga", 0.5, 0.0, 0.373], ["Ga", 0.6667, 0.3333, 0.373], ["Ga", 0.8333, 0.6667, 0.373], ["Ga", 0.8333, 0.1667, 0.373], ["N", 0.1667, 0.6667, 0.3595], ["N", 0.3333, 1.0, 0.3595], ["N", 0.1667, 0.1667, 0.3595], ["N", 0.3333, 0.5, 0.3595], ["N", 0.5, 0.8333, 0.3595], ["N", 0.5, 0.3333, 0.3595], ["N", 0.6667, 0.6667, 0.3595], ["N", 0.8333, 1.0, 0.3595], ["N", 0.6667, 0.1667, 0.3595], ["N", 0.8333, 0.5, 0.3595], ["N", 0.0, 0.8333, 0.3595], ["N", 1.0, 0.3333, 0.3595], ["H", 0.3333, 1.0, 0.3379], ["H", 0.1667, 0.1667, 0.3379], ["H", 0.3333, 0.5, 0.3379], ["H", 0.5, 0.8333, 0.3379], ["H", 0.6667, 0.6667, 0.3379], ["H", 0.6667, 0.1667, 0.3379], ["H", 0.8333, 0.5, 0.3379], ["H", 0.0, 0.8333, 0.3379], ["H", 1.0, 0.3333, 0.3379], ["Ga", 0.0013, 0.5007, 0.998], ["Ga", 0.1664, 0.8324, 1.0], ["Ga", 0.9988, 0.9978, 0.0006], ["Ga", 0.1629, 0.333, 0.9996], ["Ga", 0.3484, 0.6654, 0.0002], ["Ga", 0.3347, 0.1708, 0.9988], ["Ga", 0.4972, 0.5181, 0.9999], ["Ga", 0.6442, 0.8126, 0.9998], ["Ga", 0.4949, 0.9995, 0.0013], ["Ga", 0.6684, 0.3323, 0.9996], ["Ga", 0.8269, 0.6599, 0.0015], ["Ga", 0.8303, 0.1609, 0.9984], ["N", 0.1737, 0.6664, 0.0116], ["N", 0.3293, 0.0017, 0.0137], ["N", 0.1647, 0.1669, 0.0134], ["N", 0.3243, 0.4925, 0.0155], ["N", 0.4977, 0.8382, 0.0156], ["N", 0.5028, 0.3434, 0.0114], ["N", 0.6688, 0.6659, 0.0159], ["N", 0.8236, 0.9892, 0.0114], ["N", 0.6658, 0.1646, 0.0134], ["N", 0.8353, 0.4972, 0.0136], ["N", 0.9977, 0.8294, 0.0132], ["N", 0.9947, 0.3303, 0.0122], ["Ga", 0.1681, 0.6664, 0.0537], ["Ga", 0.3326, 0.0003, 0.0547], ["Ga", 0.1671, 0.1675, 0.0544], ["Ga", 0.332, 0.4987, 0.0556], ["Ga", 0.4999, 0.8342, 0.0557], ["Ga", 0.5006, 0.3356, 0.0536], ["Ga", 0.6671, 0.6667, 0.0559], ["Ga", 0.8311, 0.998, 0.0537], ["Ga", 0.667, 0.1664, 0.0545], ["Ga", 0.8337, 0.4992, 0.0546], ["Ga", 0.9997, 0.8329, 0.0546], ["Ga", 0.9994, 0.3332, 0.0539], ["N", 0.0, 0.5, 0.0683], ["N", 0.1667, 0.8333, 0.0683], ["N", 0.0, 0.0, 0.0683], ["N", 0.1667, 0.3333, 0.0683], ["N", 0.3333, 0.6667, 0.0683], ["N", 0.3333, 0.1667, 0.0683], ["N", 0.5, 0.5, 0.0683], ["N", 0.6667, 0.8333, 0.0683], ["N", 0.5, 0.0, 0.0683], ["N", 0.6667, 0.3333, 0.0683], ["N", 0.8333, 0.6667, 0.0683], ["N", 0.8333, 0.1667, 0.0683], ["Ga", 0.0, 0.5, 0.1097], ["Ga", 0.1667, 0.8333, 0.1097], ["Ga", 0.0, 0.0, 0.1097], ["Ga", 0.1667, 0.3333, 0.1097], ["Ga", 0.3333, 0.6667, 0.1097], ["Ga", 0.3333, 0.1667, 0.1097], ["Ga", 0.5, 0.5, 0.1097], ["Ga", 0.6667, 0.8333, 0.1097], ["Ga", 0.5, 0.0, 0.1097], ["Ga", 0.6667, 0.3333, 0.1097], ["Ga", 0.8333, 0.6667, 0.1097], ["Ga", 0.8333, 0.1667, 0.1097], ["N", 0.1667, 0.6667, 0.1232], ["N", 0.3333, 1.0, 0.1232], ["N", 0.1667, 0.1667, 0.1232], ["N", 0.3333, 0.5, 0.1232], ["N", 0.5, 0.8333, 0.1232], ["N", 0.5, 0.3333, 0.1232], ["N", 0.6667, 0.6667, 0.1232], ["N", 0.8333, 1.0, 0.1232], ["N", 0.6667, 0.1667, 0.1232], ["N", 0.8333, 0.5, 0.1232], ["N", 0.0, 0.8333, 0.1232], ["N", 1.0, 0.3333, 0.1232], ["Ga", 0.1667, 0.6667, 0.1645], ["Ga", 0.3333, 1.0, 0.1645], ["Ga", 0.1667, 0.1667, 0.1645], ["Ga", 0.3333, 0.5, 0.1645], ["Ga", 0.5, 0.8333, 0.1645], ["Ga", 0.5, 0.3333, 0.1645], ["Ga", 0.6667, 0.6667, 0.1645], ["Ga", 0.8333, 1.0, 0.1645], ["Ga", 0.6667, 0.1667, 0.1645], ["Ga", 0.8333, 0.5, 0.1645], ["Ga", 0.0, 0.8333, 0.1645], ["Ga", 1.0, 0.3333, 0.1645], ["N", 0.0, 0.5, 0.178], ["N", 0.1667, 0.8333, 0.178], ["N", 0.0, 0.0, 0.178], ["N", 0.1667, 0.3333, 0.178], ["N", 0.3333, 0.6667, 0.178], ["N", 0.3333, 0.1667, 0.178], ["N", 0.5, 0.5, 0.178], ["N", 0.6667, 0.8333, 0.178], ["N", 0.5, 0.0, 0.178], ["N", 0.6667, 0.3333, 0.178], ["N", 0.8333, 0.6667, 0.178], ["N", 0.8333, 0.1667, 0.178], ["Ga", 0.0, 0.5, 0.2193], ["Ga", 0.1667, 0.8333, 0.2193], ["Ga", 0.0, 0.0, 0.2193], ["Ga", 0.1667, 0.3333, 0.2193], ["Ga", 0.3333, 0.6667, 0.2193], ["Ga", 0.3333, 0.1667, 0.2193], ["Ga", 0.5, 0.5, 0.2193], ["Ga", 0.6667, 0.8333, 0.2193], ["Ga", 0.5, 0.0, 0.2193], ["Ga", 0.6667, 0.3333, 0.2193], ["Ga", 0.8333, 0.6667, 0.2193], ["Ga", 0.8333, 0.1667, 0.2193], ["N", 0.1667, 0.6667, 0.2328], ["N", 0.3333, 1.0, 0.2328], ["N", 0.1667, 0.1667, 0.2328], ["N", 0.3333, 0.5, 0.2328], ["N", 0.5, 0.8333, 0.2328], ["N", 0.5, 0.3333, 0.2328], ["N", 0.6667, 0.6667, 0.2328], ["N", 0.8333, 1.0, 0.2328], ["N", 0.6667, 0.1667, 0.2328], ["N", 0.8333, 0.5, 0.2328], ["N", 0.0, 0.8333, 0.2328], ["N", 1.0, 0.3333, 0.2328], ["H", 0.3333, 1.0, 0.2544], ["H", 0.1667, 0.1667, 0.2544], ["H", 0.3333, 0.5, 0.2544], ["H", 0.5, 0.8333, 0.2544], ["H", 0.6667, 0.6667, 0.2544], ["H", 0.6667, 0.1667, 0.2544], ["H", 0.8333, 0.5, 0.2544], ["H", 0.0, 0.8333, 0.2544], ["H", 1.0, 0.3333, 0.2544], ["O", 0.4776, 0.9874, 0.9623], ["Zr", 0.171, 0.5166, 0.6571], ["O", 0.8264, 0.1472, 0.9588], ["O", 0.1633, 0.287, 0.8548], ["O", 0.3222, 0.3081, 0.9073], ["O", 0.5237, 0.0182, 0.8285], ["O", 0.3046, 0.8355, 0.9082], ["Zr", 0.7251, 0.3127, 0.7401], ["La", 0.4153, 0.6913, 0.9241], ["O", 0.681, 0.3344, 0.6322], ["Zr", 0.9878, 0.6954, 0.7545], ["Zr", 0.036, 0.4746, 0.7894], ["La", 0.5269, 0.9375, 0.873], ["O", 0.0231, 0.1434, 0.9066], ["O", 0.4793, 0.9847, 0.6923], ["N", 0.8609, 0.4766, 0.7685], ["O", 0.175, 0.4171, 0.7715], ["O", 0.0062, 0.4977, 0.6315], ["O", 0.3458, 0.5204, 0.8233], ["O", 0.3391, 0.6391, 0.6301], ["O", 0.5473, 0.6566, 0.8931], ["La", 0.9808, 0.1656, 0.7664], ["O", 0.1576, 0.1161, 0.7807], ["Zr", 0.4631, 0.168, 0.8254], ["N", 0.4949, 0.6634, 0.9723], ["O", 0.7777, 0.9398, 0.7548], ["O", 0.3895, 0.3832, 0.7428], ["Zr", 0.1825, 0.188, 0.9406], ["La", 0.5937, 0.9685, 0.7342], ["O", 0.9507, 0.7787, 0.7894], ["La", 0.1578, 0.1774, 0.6681], ["N", 0.9736, 0.9236, 0.6699], ["Zr", 0.7804, 0.7801, 0.6571], ["O", 0.6664, 0.3015, 0.9611], ["N", 0.1072, 0.5932, 0.8237], ["O", 0.1499, 0.659, 0.7625], ["O", 0.6754, 0.3188, 0.8409], ["La", 0.0217, 0.3862, 0.9208], ["Zr", 0.0723, 0.9657, 0.8089], ["La", 0.324, 0.8043, 0.8044], ["La", 0.453, 0.4504, 0.8606], ["O", 0.1413, 0.3289, 0.6317], ["O", 0.6874, 0.845, 0.6292], ["O", 0.6617, 0.3594, 0.7039], ["O", 0.023, 0.5195, 0.6896], ["O", 0.1703, 0.3456, 0.9599], ["O", 0.4976, 0.1351, 0.9144], ["O", 0.8341, 0.6656, 0.7278], ["Zr", 0.6574, 0.136, 0.9375], ["O", 0.913, 0.0098, 0.8101], ["O", 0.0899, 0.1363, 0.7232], ["La", 0.6775, 0.8185, 0.7963], ["O", 0.1488, 0.8297, 0.9603], ["O", 0.6487, 0.6397, 0.8329], ["O", 0.5453, 0.1537, 0.7527], ["La", 0.8386, 0.9515, 0.9298], ["Zr", 0.1826, 0.1384, 0.8777], ["La", 0.7317, 0.5142, 0.8083], ["Zr", 0.3218, 0.9887, 0.9352], ["O", 0.8424, 0.6733, 0.6299], ["O", 0.3355, 0.1889, 0.6333], ["O", 0.3014, 0.1053, 0.6911], ["O", 0.0652, 0.9563, 0.8538], ["Zr", 0.3925, 0.4438, 0.7845], ["O", 0.9736, 0.5766, 0.9048], ["O", 0.9786, 0.3905, 0.8662], ["La", 0.4988, 0.8291, 0.6611], ["O", 0.7992, 0.6341, 0.9626], ["O", 0.3696, 0.1878, 0.8592], ["O", 0.6768, 0.8181, 0.6932], ["N", 0.3388, 0.1732, 0.9591], ["O", 0.1936, 0.3921, 0.6855], ["La", 0.5413, 0.3705, 0.9319], ["O", 0.4957, 0.8277, 0.774], ["O", 0.675, 0.5841, 0.6737], ["N", 0.4744, 0.3395, 0.8052], ["La", 0.7743, 0.7489, 0.8718], ["O", 0.1886, 0.0238, 0.9113], ["Zr", 0.1936, 0.5126, 0.8516], ["O", 0.7792, 0.2706, 0.9056], ["La", 0.9064, 0.1651, 0.8461], ["O", 0.327, 0.7447, 0.8546], ["O", 0.1926, 0.8328, 0.6355], ["La", 0.913, 0.9112, 0.7178], ["O", 0.2292, 0.5312, 0.8949], ["La", 0.1173, 0.7588, 0.8718], ["Zr", 0.9677, 0.6805, 0.9402], ["O", 0.0042, 0.5236, 0.9593], ["O", 0.9149, 0.7913, 0.9128], ["La", 0.2969, 0.1351, 0.7399], ["O", 0.1173, 0.8717, 0.7313], ["O", 0.81, 0.1984, 0.734], ["O", 0.8823, 0.6135, 0.8532], ["O", 0.5215, 0.0153, 0.6318], ["La", 0.1994, 0.847, 0.6834], ["La", 0.5035, 0.173, 0.6638], ["La", 0.8357, 0.5014, 0.664], ["O", 0.2716, 0.986, 0.8117], ["La", 0.5974, 0.5553, 0.7184], ["O", 0.5856, 0.599, 0.7739], ["La", 0.1914, 0.5202, 0.7229], ["Zr", 0.8038, 0.4251, 0.8741], ["N", 0.2962, 0.682, 0.6869], ["O", 0.6541, 0.465, 0.8898], ["O", 0.9265, 0.2759, 0.8037], ["O", 0.6262, 0.9467, 0.92], ["O", 0.7366, 0.9445, 0.8624], ["O", 0.0135, 0.0219, 0.9618]]}, "definitions": "The barrier for holes is the channel's valence edge less the insulator's, and that for electrons is the insulator's conduction edge less the channel's. By our own rule, the glass's valence edge passes over one filled level for every 20 anions, which in oxides usually puts it 0.2 to 0.7 eV under the highest, and with nitrogen can put it further. Its conduction edge passes over up to as many empty levels that are spread over fewer than ten atoms.", "run_times": ["r²SCAN and HSE06 on the channel's crystal (4 atoms): 11 s on 16 vCPUs (Intel Xeon).", "melt, quench and vibrations of the glass with PET-MAD, 6 runs (97 atoms): 1,622 to 1,742 s each on 4 vCPUs (AMD EPYC).", "r²SCAN relaxation of the glass in the DFT code, 6 runs (97 atoms): 232 to 1,474 s each on 16 vCPUs (AMD EPYC, Intel Xeon).", "levels of the glass in the DFT code, once with HSE06 and twice with dielectric-dependent PBE0, 6 runs (97 atoms): 273 to 1,194 s each on 16 vCPUs (AMD EPYC, Intel Xeon).", "melt and quench of the insulator on the channel with PET-MAD, 10 runs (276 atoms): 1,231 to 2,625 s each on 16 vCPUs (AMD EPYC).", "r²SCAN relaxation of the stack in the DFT code, 10 runs (366 atoms): 362 to 1,132 s each on 16 vCPUs (AMD EPYC, Intel Xeon)."]}